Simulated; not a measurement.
{"formula": "C12H9NO4", "space_group": "P-1", "property": "relaxed structure and formation energy", "method": {"name": "r²SCAN+rVV10", "program": "dft", "known_error": "On molecular and organic crystals with hydrogen in our tests, none with a Hubbard U, it put 14 formation energies 0.1 eV per atom below their measured enthalpies, and made volumes 5% too small, on average. Its competing phases and elements may have used any of our builds. Put on one zero, their energies agreed within 0.13 meV per atom in nine of ten, but about one magnetic run in fifty ended in another state."}, "notes": ["The hull is built from a list of measured and predicted phases of these elements, in the same method. Most of those were relaxed by a learned potential and then loosely by DFT, which in a few left the potential's cell as it was.", "The formation energy leaves out zero-point energy, which matters with so much hydrogen.", "The cohesive energy is relative to free atoms, and not to free molecules.", "An organic compound can lie far above the hull and still keep, since its bonds change only over high barriers.", "The groups are judged by their atoms' distances, and leave out bonds to metals.", "A label such as C1 counts that element's sites, in the structure's order.", "The formation energy is relative to graphite, H₂ molecules, O₂ molecules and N₂ molecules.", "Our list of phases has no other structure of this formula, so none was compared.", "In a crystal of molecules, the gap in r²SCAN+rVV10 was typically 35 to 45% narrower than by G₀W₀ in our tests."], "structure": {"cell": {"a": 6.484, "b": 7.091, "c": 11.443, "alpha": 79.1, "beta": 78.68, "gamma": 76.2}, "sites": [["C", "2i", 0.0193, 0.2144, 0.1609], ["C", "2i", 0.0887, 0.7205, 0.5202], ["C", "2i", 0.0829, 0.6909, 0.3179], ["C", "2i", 0.138, 0.2326, 0.6659], ["C", "2i", 0.1319, 0.202, 0.4638], ["C", "2i", 0.1386, 0.8292, 0.8812], ["C", "2i", 0.1672, 0.7044, 0.6352], ["C", "2i", 0.2005, 0.1593, 0.3389], ["C", "2i", 0.2021, 0.2879, 0.0791], ["C", "2i", 0.2005, 0.6656, 0.4119], ["C", "2i", 0.2496, 0.1779, 0.556], ["C", "2i", 0.4486, 0.2643, 0.901], ["H", "2i", 0.1256, 0.8238, 0.9774], ["H", "2i", 0.163, 0.6452, 0.2323], ["H", "2i", 0.2255, 0.2168, 0.7398], ["H", "2i", 0.2823, 0.8629, 0.8231], ["H", "2i", 0.3712, 0.6015, 0.4008], ["H", "2i", 0.4216, 0.1219, 0.5444], ["H", "2i", 0.3879, 0.407, 0.8507], ["H", "2i", 0.4324, 0.7192, 0.0488], ["H", "2i", 0.5147, 0.1535, 0.8422], ["O", "2i", 0.2742, 0.1939, 0.984], ["O", "2i", 0.2712, 0.4222, 0.0973], ["O", "2i", 0.3464, 0.6402, 0.6594], ["O", "2i", 0.3748, 0.0813, 0.29], ["N", "2i", 0.0149, 0.2223, 0.2832]], "relaxed_in": "r²SCAN+rVV10", "before_relaxation": {"source": "a measured one from the Crystallography Open Database", "space_group": "P-1", "cell": {"a": 6.518, "b": 7.482, "c": 11.732, "alpha": 80.95, "beta": 78.87, "gamma": 76.72}, "sites": [["C", "2i", 0.0216, 0.2124, 0.1626], ["C", "2i", 0.0949, 0.7126, 0.5264], ["C", "2i", 0.0971, 0.6799, 0.3293], ["C", "2i", 0.1146, 0.2329, 0.66], ["C", "2i", 0.1177, 0.1999, 0.4629], ["C", "2i", 0.1314, 0.8332, 0.8783], ["C", "2i", 0.166, 0.6964, 0.6405], ["C", "2i", 0.1909, 0.1527, 0.3415], ["C", "2i", 0.2016, 0.2841, 0.0857], ["C", "2i", 0.2069, 0.6511, 0.4228], ["C", "2i", 0.2263, 0.1715, 0.5558], ["C", "2i", 0.4369, 0.2704, 0.9062], ["H", "2i", 0.1198, 0.8374, 0.9582], ["H", "2i", 0.1677, 0.6396, 0.2582], ["H", "2i", 0.1843, 0.2148, 0.7242], ["H", "2i", 0.2511, 0.8612, 0.8274], ["H", "2i", 0.3502, 0.5927, 0.4159], ["H", "2i", 0.3697, 0.1131, 0.5489], ["H", "2i", 0.3818, 0.3903, 0.8682], ["H", "2i", 0.4527, 0.7213, 0.0525], ["H", "2i", 0.4946, 0.186, 0.8487], ["O", "2i", 0.2661, 0.204, 0.9882], ["O", "2i", 0.277, 0.4029, 0.1084], ["O", "2i", 0.3377, 0.627, 0.668], ["O", "2i", 0.3612, 0.0698, 0.2971], ["N", "2i", 0.0136, 0.2214, 0.2835]]}}, "values": {"formation_energy_eV_per_atom": -0.271, "energy_above_hull_meV_per_atom": 255, "cohesive_energy_eV_per_atom": 5.26, "band_gap_eV": 2.97, "gap_is_direct": false, "least_direct_gap_eV": 2.98, "density_g_per_cm3": 1.55, "volume_Å3_per_atom": 9.53, "magnetic_order": "none", "covalent_groups_of_non_metals_per_formula_unit": {"C12H9NO4": 1}, "dimensions_of_bonding": 0, "is_polar": false, "nearest_neighbours_Å": {"C–H": 1.08, "C–O": 1.21, "C–C": 1.33, "C–N": 1.41}, "neighbours": {"C1": "2 C at 1.33 and 1.49 Å and 1 N at 1.41 Å", "C2 and C5": "3 C at 1.38 to 1.48 Å", "C3, C4, C10 and C11": "1 H at 1.08 Å and 2 C at 1.38 to 1.40 Å (C–C–C 117 to 121°)", "C6": "2 H at 1.08 Å (119° apart) and 1 C at 1.33 Å", "C7 and C8": "1 O at 1.21 Å, 1 N at 1.41 Å and 1 C at 1.48 Å", "C9": "2 O at 1.21 and 1.33 Å (125° apart) and 1 C at 1.49 Å", "C12": "3 H at 1.09 Å and 1 O at 1.45 Å", "H1, H2, H3, H4, H5, H6, H7, H8 and H9": "1 C at 1.08 to 1.09 Å", "O1": "2 C at 1.33 and 1.45 Å (114° apart)", "O2, O3 and O4": "1 C at 1.21 Å", "N": "3 C at 1.41 Å"}, "lowest_mixture_of_other_formulas": [{"formula": "C", "share_of_atoms": 0.442}, {"formula": "(NH4)2CO3·H2O", "space_group": "Pnma", "share_of_atoms": 0.327, "formation_energy_eV_per_atom": -0.855, "structure_is_from": "OQMD"}, {"formula": "H2O", "space_group": "R-3", "share_of_atoms": 0.231, "formation_energy_eV_per_atom": -1.067, "structure_is_from": "the Materials Project"}], "energy_above_that_mixture_meV_per_atom": 255}, "measured": ["Measured at 294 K: a = 6.518 Å, b = 7.482 Å, c = 11.732 Å, α = 80.95°, β = 78.87° and γ = 76.72° (Acta Crystallographica E, 2008; COD 2217099). The relaxed volume is 8.7% smaller. In the measured cell, the relaxed fractional coordinates put every atom but H within 0.19 Å of its measured place, and every H within 0.36 Å. A measured place of H is often rough, above all where it was found with X-rays, which hardly see H and put it too near the atom that it is bonded to."], "notes_on_the_results": {"notes": ["DFT reaches this structure both by itself and after a learned potential has taken the relaxation's first steps. No distortion of lower symmetry was looked for, except any that an order of spins or orbitals brings, so the crystal may be unstable against one.", "Its volume ends 9% smaller than in the measured structure from which it began. The calculation leaves out thermal and zero-point expansion.", "The strongest bonds, judged by their lengths, form separate C₁₂H₉O₄N groups, and the shortest contact between those is H–H at 2.12 Å. Between atoms other than H it is O–O at 3.17 Å.", "No moments survive from a start with parallel spins.", "The band gap is indirect, from a point near k = (0.1, 0.24, −0.25) to the zone-boundary point k = (0, 0.5, 0). At their nearest, the two edges' k-points lie 0.30 Å⁻¹ apart. The least direct gap lies at the zone-boundary point k = (0, 0.5, 0). Here k is in the reciprocal axes of the conventional cell."]}, "run_times": {"relaxation_and_ground_state": ["The learned potential PET-MAD, first guess at the structure, which DFT may not use (52 atoms): 37 s on 4 vCPUs (AMD EPYC).", "r²SCAN+rVV10 single point, 2 runs (52 atoms, 18 k-points, spin-polarised): 6 to 12 s each on 16 vCPUs (AMD EPYC).", "r²SCAN+rVV10 relaxation, 5 runs (52 atoms): from 9 s (24 k-points, 2 steps) to 32 s (12 k-points, 14 steps) on 16 vCPUs (AMD EPYC), summing to 1.8 min.", "r²SCAN+rVV10 single point with band energies, 2 runs (52 atoms, 24 k-points): 14 s (bands at 61 k-points) and 26 s (bands at 114 k-points) on 16 vCPUs (AMD EPYC).", "Together these used 46 vCPU-minutes."]}}